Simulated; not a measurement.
{"formula": "K5SnBi3", "space_group": "P2_1/c", "property": "band gap", "method": {"name": "HSE06, without phonons or spin–orbit coupling, but for the values that name the coupling", "program": "dft", "known_error": "In our tests on 56 compounds of Tl, Pb or Bi, HSE06 without spin–orbit coupling missed the measured gap by 0.5 eV on average, and was usually too wide."}, "notes": ["The change that spin–orbit coupling makes to the gap is from HSE06 made self-consistent with it.", "In our tests on 16 gaps under 4 eV, HSE06 with the coupling was 0.2 eV narrower than measured on average, and it can be 1 eV narrower in an ionic crystal."], "caution": "Some of these results are doubtful; see the notes after them.", "structure": {"cell": {"a": 10.039, "b": 8.74, "c": 19.103, "beta": 121.48}, "sites": [["K", "4e", 0.0017, 0.1823, 0.4223], ["K", "4e", 0.0594, 0.5015, 0.7565], ["K", "4e", 0.2966, 0.4995, 0.5886], ["K", "4e", 0.3158, 0.1645, 0.7396], ["K", "4e", 0.4103, 0.5163, 0.077], ["Sn", "4e", 0.3377, 0.6465, 0.4114], ["Bi", "4e", 0.0731, 0.7358, 0.9192], ["Bi", "4e", 0.3487, 0.7393, 0.2679], ["Bi", "4e", 0.3525, 0.1942, 0.9333]], "relaxed_in": "r²SCAN+rVV10", "starting_structure": "a measured one from the Crystallography Open Database"}, "values": {"band_gap_eV": 0.46, "gap_type": "direct", "valence_top_at": "Γ", "conduction_bottom_at": "Γ", "least_direct_gap_eV": 0.46, "band_gap_with_spin_orbit_eV": 0.0}, "ground_state": {"method": "r²SCAN+rVV10", "program": "dft", "energy_above_hull_meV_per_atom": 7, "band_gap_eV": 0.32, "band_gap_with_spin_orbit_eV": 0.0, "magnetic_order": "none"}, "notes_on_the_results": {"notes": ["With the coupling, any gap is under 0.05 eV."]}, "run_times": {"this_property": ["HSE06 single point with band energies, 2 runs (36 atoms): 79 s (4 k-points, bands at 7 k-points) and 82 s (8 k-points, bands at 5 k-points) on 32 vCPUs (AMD EPYC).", "HSE06+SOC single point (36 atoms, 8 k-points): 8.1 min on 32 vCPUs (Intel Xeon).", "Together these used 5.7 vCPU-hours."]}}